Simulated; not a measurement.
{"material": "amorphous B₃₀Al₂₉Ge₂₉Si₁₂ oxide", "family": "silicate glasses and oxynitrides", "design": {"base": "B", "second": "Si", "second_percent": 12, "third": "Al", "third_percent": 29, "fourth": "Ge", "fourth_percent": 29, "nitrogen": 0}, "nominal_atomic_percent": {"Al": 10.72, "B": 11.09, "Ge": 10.72, "O": 63.03, "Si": 4.44}, "method": "The learned potential PET-MAD-S 1.6 cooled 6 melts of about 101 atoms (starting temperature 3600 to 4100 K) at 98 to 110 K/ps, with its pressure corrected to DFT's, to 45% of their starting temperature, and then to 300 K in a few ps. r²SCAN+rVV10 then relaxed each glass's atoms and volume at 0 K. Springs kept the hot anions from pairing. So fast a quench leaves more disorder than a real glass has, and the composition may really crystallise or unmix. VASP then calculated the cells in r²SCAN+rVV10 at one k-point, without spin. A cell counts as relaxed if no force is over 0.15 eV/Å. A learned potential proposes how the ions follow a strain or a field, and directions in which it slides are pinned. That can leave one cell's modulus a fifth too high. The moduli are Voigt's averages, an upper bound. Neighbours are counted within 1.32 times the cation's usual distance to its three nearest anions, and their means are over the cations. The mean bond length averages each kind of bond's median. The formation energy is from the elements' crystals and molecules, whose runs had their own cutoff and k-meshes, with no correction. The electrons' responses are plain r²SCAN's. The spectrum is of independent electrons on a finer mesh, with the empty bands raised by HSE06's shift. Tauc's line is fitted where α is 30,000 to 200,000 per cm, and no gap is given where it ends well below the cells' lowest transitions. The index is at 633 nm, from ε∞ in a finite field, with that spectrum's dispersion.", "check_against_measurements": {"summary": "Against measurements on dense films and bulk glasses of oxides and oxynitrides, this method's mean error, and its root-mean-square error in a change, were: density 1% low and 5% (45 cases); Young's modulus 18% low and 21% (29 cases); index 1% high and 3% (34 cases); dielectric constant κ 3% low and 37% (76 cases); Tauc gap 13% low and 23% (31 cases, and 1 with no value). Over amorphous materials of all sorts, they were 1% high and 2% for 50 bond lengths, and 1% high and 13% for 53 coordination numbers. No formation energy or thermal conductivity was compared.", "properties": {"density": {"bar": "met", "least_change_taken_as_resolved": "12%"}, "Young's modulus": {"bar": "missed, with an error in a change of 21% (23% among films), against a bar of 11% and 64% for predicting no change", "least_change_taken_as_resolved": "26%"}, "refractive index": {"bar": "missed, with an error in a change of 4.1% among films, against a bar of 3.5% and 19% for predicting no change", "least_change_taken_as_resolved": "7%"}, "dielectric constant κ": {"bar": "missed, with an error in a change of 37% (45% among films), against a bar of 15% and 90% for predicting no change", "least_change_taken_as_resolved": "57%"}, "Tauc gap": {"bar": "missed, with an error in a change of 23%, against a bar of 9% and 39% for predicting no change", "least_change_taken_as_resolved": "26%"}, "mean bond length": {"bar": "missed, with an error in a change of 2.7% among films, against a bar of 2% and 22% for predicting no change", "least_change_taken_as_resolved": "4%"}, "mean coordination number": {"bar": "missed, with an error in a change of 13% (15% among films), against a bar of 10% and 69% for predicting no change", "least_change_taken_as_resolved": "17%"}}}, "density_g_per_cm3": {"mean": 2.915, "standard_error": 0.079, "cells": 6}, "youngs_modulus_gpa": {"mean": 65.313, "standard_error": 6.023, "cells": 6}, "refractive_index": {"mean": 1.569, "standard_error": 0.009, "cells": 4}, "static_dielectric_constant": {"mean": 5.587, "standard_error": 0.148, "cells": 4}, "tauc_gap_ev": {"mean": 5.268, "standard_error": 0.129, "cells": 4}, "mean_coordination": {"mean": 3.897, "standard_error": 0.026, "cells": 6}, "mean_bond_length_angstrom": {"mean": 1.658, "standard_error": 0.007, "cells": 6}, "formation_energy_ev_per_atom": {"mean": -2.475, "standard_error": 0.005, "cells": 6}, "reuss_lower_bound_on_youngs_modulus_gpa": 56.673, "neighbours": {"Al": {"O": {"number": 4.385, "median_distance_angstrom": 1.782}}, "B": {"O": {"number": 3.06, "median_distance_angstrom": 1.369}}, "Ge": {"O": {"number": 4.231, "median_distance_angstrom": 1.76}}, "O": {"Al": {"number": 0.746, "median_distance_angstrom": 1.782}, "B": {"number": 0.537, "median_distance_angstrom": 1.369}, "Ge": {"number": 0.72, "median_distance_angstrom": 1.76}, "Si": {"number": 0.283, "median_distance_angstrom": 1.622}}, "Si": {"O": {"number": 4.0, "median_distance_angstrom": 1.622}}}, "spectrum": {"note": "Near and below the gap it includes the defect states that so fast a quench leaves.", "photon_energy_ev": [4.3, 4.8, 5.3, 5.8, 6.3, 6.8, 7.3, 7.8, 8.3], "epsilon_2": [0.001, 0.0, 0.007, 0.036, 0.163, 0.356, 0.565, 0.775, 0.865]}, "notes_on_the_results": {"remarks": ["HSE06's highest filled and lowest empty levels at Γ, which may be a defect's, lie 5.37, 4.28, 5.07, 5.35 eV apart in the cells. It puts the six levels on each side of the gap 1.34 eV further apart, on average, than r²SCAN does.", "Tauc's line is fitted to the cells' mean r²SCAN spectrum of independent electrons, raised by that much, where α is 30,000 to 200,000 cm⁻¹. α first reaches 10,000 cm⁻¹ at 6.00 eV and 100,000 cm⁻¹ at 7.15 eV.", "The cells' own indices are 1.590, 1.557, 1.553, 1.577, and those cells' mean density is 2.842 g/cm³."]}, "run_times": ["melt and quench on the learned potential PET-MAD-S 1.6 (with VASP's single points, to correct its pressure), 6 runs (100 to 103 atoms): 8,119 to 11,286 s each on 4 vCPUs (AMD EPYC).", "r²SCAN+rVV10 relaxation in VASP, 6 runs (100 to 103 atoms): 524 to 923 s each on 16 vCPUs (AMD EPYC, Intel Xeon).", "r²SCAN response to a field in VASP, 4 runs (100 to 103 atoms): 1,074 to 2,889 s each on 16 vCPUs (AMD EPYC, Intel Xeon).", "r²SCAN+rVV10 force constants in VASP, 4 runs (100 to 103 atoms): 1,024 to 1,352 s each on 16 vCPUs (AMD EPYC, Intel Xeon).", "r²SCAN+rVV10 elastic constants in VASP, 6 runs (100 to 103 atoms): 1,302 to 2,951 s each on 16 vCPUs (AMD EPYC).", "HSE06 levels in VASP, 4 runs (100 to 103 atoms): 152 to 258 s each on 16 vCPUs (AMD EPYC).", "r²SCAN optical spectrum in VASP, 4 runs (100 to 103 atoms): 487 to 946 s each on 16 vCPUs (AMD EPYC)."]}